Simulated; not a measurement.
{"formula": "GdZnGa", "space_group": "P6_3/mmc", "property": "relaxed structure and formation energy", "method": {"name": "r²SCAN", "program": "dft", "known_error": "On alloys and other crystals with few anions or none in our tests, it missed measured formation enthalpies by 0.05 eV per atom and volumes by 1.5% on average. Its competing phases and elements may have used one too. Put on one zero, their energies agreed within 0.13 meV per atom in nine of ten, but about one magnetic run in fifty ended in another state."}, "notes": ["A learned potential took the relaxation's first steps, and DFT finished it. No distortion of lower symmetry was looked for, except any that an order of spins or orbitals brings, so the crystal may be unstable against one.", "The hull is built from a list of measured and predicted phases of these elements, in the same method. Most of those were relaxed by a learned potential and then loosely by DFT, which in a few left the potential's cell as it was.", "The states at the Fermi level are averaged over about 0.1 eV.", "The formation energy is relative to ferromagnetic hcp Gd, hcp Zn and α-Ga.", "A real form can lie above another if it is made at high pressure or temperature. DFT can also misrank two forms, as r²SCAN puts rutile above anatase, and hcp Co above bcc.", "r²SCAN can choose the wrong magnetic order in a metal."], "values": {"formation_energy_eV_per_atom": -0.61, "energy_above_hull_meV_per_atom": 19, "cohesive_energy_eV_per_atom": 3.39, "band_gap_eV": 0.0, "states_at_fermi_level_per_eV_per_atom": 0.52, "unenhanced_sommerfeld_coefficient_mJ_per_K2_per_mol_of_atoms": 1.21, "density_g_per_cm3": 7.92, "volume_Å3_per_atom": 20.44, "magnetic_order": "ferromagnetic", "kind_of_order_is_decided_in_this_method": true, "net_moment_μB_per_formula_unit": 7.43, "dimensions_of_bonding": 3, "is_polar": false, "nearest_neighbours_Å": {"Zn–Ga": 2.54, "Gd–Ga": 3.13}, "neighbours": {"Gd": "6 Ga at 3.13 Å, 6 Zn at 3.13 Å and 2 Gd at 3.65 Å", "Zn": "3 Ga at 2.54 Å and 6 Gd at 3.13 Å", "Ga": "3 Zn at 2.54 Å and 6 Gd at 3.13 Å"}, "lowest_mixture_of_other_formulas": [{"formula": "GdGa2", "space_group": "P6/mmm", "share_of_atoms": 0.5, "formation_energy_eV_per_atom": -0.743, "structure_is_from": "the Materials Project"}, {"formula": "GdZn2", "space_group": "Imma", "share_of_atoms": 0.5, "formation_energy_eV_per_atom": -0.405, "structure_is_from": "the Materials Project"}], "energy_above_that_mixture_meV_per_atom": -36}, "structure": {"cell": {"a": 4.406, "c": 7.296}, "sites": [["Gd", "2a", 0, 0, 0], ["Zn", "2c", "1/3", "2/3", 0.25], ["Ga", "2d", "1/3", "2/3", 0.75]], "relaxed_in": "r²SCAN", "before_relaxation": {"source": "a calculated one from the Materials Project", "space_group": "P6_3/mmc", "cell": {"a": 4.394, "c": 7.353}, "sites": [["Gd", "2a", 0, 0, 0], ["Zn", "2c", "1/3", "2/3", 0.25], ["Ga", "2d", "1/3", "2/3", 0.75]]}}, "notes_on_the_results": {"notes": ["The crystal lies 19 meV per atom above another structure of this formula, one built by analogy with a form of ErZnGa, in space group P6_3mc. That structure has a formation energy of −0.629 eV per atom and 20.4 Å³ per atom, and is listed with 6 atoms in its primitive cell. On its own mesh of k-points, that structure's gap is zero in r²SCAN.", "The relaxed crystal is itself among the listed phases, one from the Materials Project, and the Materials Project or the COD lists a sample in its space group."]}, "run_times": {"relaxation_and_ground_state": ["r²SCAN single point, 7 runs (spin-polarised): from 10 s (6 atoms, 100 k-points) to 26 s (6 atoms, 1,008 k-points) on 4 vCPUs (AMD EPYC), summing to 2.1 min.", "r²SCAN single point, 4 runs (12 atoms, spin-polarised): from 12 s (300 k-points, light settings) to 21 s (504 k-points) on 16 vCPUs (AMD EPYC), summing to 65 s.", "r²SCAN relaxation, 4 runs (spin-polarised): from 11 s (6 atoms, 405 k-points, 6 steps) to 35 s (12 atoms, 504 k-points, 4 steps) on 16 vCPUs, summing to 87 s.", "r²SCAN single point with band energies (6 atoms, 1,008 k-points, bands at 155 k-points, spin-polarised): 14 s on 16 vCPUs (AMD EPYC).", "Together these used 53 vCPU-minutes."]}}